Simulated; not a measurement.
{"step": "SiH2Cl2* → SiH2Cl* + Cl*", "face": "ZrSi₂(021)", "about": "Part of a network of reactions for the thermal atomic layer deposition of ZrSi2 on itself. The slab was cut from the crystal at rev-vdW-DF2's lattice (a = 3.698, b = 14.789, c = 3.674 Å), and is 8.9 Å thick, with its lowest 56% of atoms held and Si outermost. In rev-vdW-DF2 it had the lowest surface energy, by only 2.8%, of 36 endings of 9 low-index faces that aren't polar, each in its smallest cell, at chemical potentials midway between those of the film's equilibria with its two neighbouring solids. In rev-vdW-DF2's tests of this slab with Cl, CO and an adatom, a finer k-mesh than the energies' moved an energy of adsorption by up to 0.02 eV (1.3%), a wider cell (where the site was the same) by 0.03 eV (2.3%), and more held layers by 0.10 eV (7.1%), where the percentages are of those energies' mean size. By rev-vdW-DF2's static energies this ending would take up more Si even at the film's Si-poor limit, so a lone fragment here binds to a face that would probably be partly covered.", "method": "Plane-wave PAW DFT in our DFT code. rev-vdW-DF2 made the structures and vibrations, from starts that learned potentials proposed, and r²SCAN+rVV10, optB88-vdW and RPBE are single points on those structures. optB88-vdW is close kin to rev-vdW-DF2, so their agreement shows little, and RPBE has no dispersion, so it binds large fragments too weakly. A star marks what is adsorbed. Each fragment is alone in its cell on a clean face, where a film that grows is crowded and rough. Energies are electronic, with no zero-point energy unless they say so. The slab is Zr18Si36, with its lowest 30 atoms held, in a cell of 0.92 nm² by 27.5 Å, with a dipole correction. Its k-mesh is 2×2 shifted for structures and 3×3 for energies, which are extrapolated from a Gaussian smearing of 0.2 eV. Each energy had a search for lower electronic states. rev-vdW-DF2's also tested for a magnet, and the other methods have spin only where it found one. Wavenumbers are with the slab held still, so by the reduced mass the stretch of a bond to one of its atoms is too low, by up to about half where that atom is much the lighter. Reactants and products are each at their lowest found, and apart, from runs that aren't among those timed here. For a metal complex that any cycle doses, a whole silane, H2, O2, O3 and N2O, that is only among the forms in which it lands from the gas. Free molecules and solids were relaxed in rev-vdW-DF2 too, in cells and meshes of their own, and each method has one cutoff for them and the slab. Atoms count as bonded within 1.22 times the sum of their covalent radii plus 0.1 Å, and hollows of different stacking aren't told apart.", "search": "The learned potential PET-MAD began 18 scans and 40 guesses with the bonds half made, and refined the lowest, which it also tried at 24 other places. Another learned potential climbed from 32 copies of the lowest tops. DFT tried 4 of the lowest paths, and a lower one may exist. Moves between sites and conformers are taken to be faster than the step. One calculator jumped between all these structures, which is the likely cause of any warning on its trajectory's energy.", "known_errors": ["Against 15 barriers of small molecules on Ru, Rh, Ir and NiAl, derived from measurements (three are those of functionals that match molecular beams, one of them RPBE), the mean absolute error was 0.41 eV (46% of the mean size) in rev-vdW-DF2, 0.50 (55%) in r²SCAN+rVV10, 0.35 (39%) in optB88-vdW and 0.16 (18%) in RPBE. On average rev-vdW-DF2 put the 7 from the gas 0.56 eV (77%) too low, the 5 splittings on the surface 0.29 eV (31%) too low and the 3 recombinations 0.28 eV (22%) too high. In rev-vdW-DF2, 29 differences between them of over 0.2 eV (0.87 on average) were 58% off, and 86% had the right sign. So rev-vdW-DF2 missed our pass mark (0.2 eV and 25%, with differences under 50% off and 85% right in sign). RPBE met it. Trends between faces are barely tested. No measured case had a halogen, a precursor or a large ligand, or was on Mo or a silicide.", "A random 162 steps were searched again on PET-MAD alone, about three times as hard and from another seed. In rev-vdW-DF2 its top was over 0.1 eV lower (about 14% of a typical barrier) in 24, and that much higher in 11. Only 10 of the lower ones were converged saddles that lead to the products, and those were at most 0.5 eV lower.", "As a test of the program alone, VASP made r²SCAN+rVV10 single points on the same structures for 1099 steps of smaller fragments without spin. Its barriers differed from our DFT code's by a mean 0.004 eV (0.6% of their mean size), and by at most 0.03."], "outcome": "The top is a saddle that was converged on DFT's forces, with a negative curvature along its mode. DFT relaxations from its two sides gave the structures before and after it. Those could stop at 0.05 eV/Å, so either may be a shelf and no true minimum. It's the highest point of a path of several stages, not all of which DFT followed. The reactants are still whole on both sides of this saddle, so it only changes how they're bound. A further search went on from there towards the products, and its top lies 0.65 eV lower in rev-vdW-DF2.", "top_above_the_reactants_eV": {"rev-vdW-DF2": 0.2, "r²SCAN+rVV10": 0.22, "optB88-vdW": 0.24, "RPBE": 0.29, "range": "0.09 eV, 38% of their mean size (0.04 eV without RPBE)"}, "top_above_the_free_molecule_eV": {"rev-vdW-DF2": -0.26, "r²SCAN+rVV10": -0.24, "optB88-vdW": -0.27, "RPBE": 0.49, "range": "0.76 eV, 241% of their mean size (0.03 eV without RPBE)", "signs": "differ, but only by RPBE's"}, "reaction_energy_eV": {"rev-vdW-DF2": -1.54, "r²SCAN+rVV10": -1.68, "optB88-vdW": -1.47, "RPBE": -1.26, "range": "0.42 eV, 28% of their mean size (0.21 eV without RPBE)", "signs": "agree"}, "rates": {"about": "By transition-state theory, at kT/h over the highest in free energy of the top and the two sides, with no tunnelling, diffusion or count of equivalent paths. Where two fragments meet, a constant is per site, and is to be multiplied by both coverages. The adsorbate's atoms vibrate harmonically on a rigid slab, with imaginary modes and those under 50 cm⁻¹ raised to that, which understates the entropy of what is loosely bound.", "°C": [200, 300, 400], "forward": {"rev-vdW-DF2_zero_point_change_to_the_top_eV": -0.03, "rev-vdW-DF2_prefactor_over_the_top_at_300_°C_per_s": "1.5e+12", "log10_rate_constant_per_s": {"rev-vdW-DF2": [10.3, 10.6, 10.9], "r²SCAN+rVV10": [10.1, 10.5, 10.7], "optB88-vdW": [9.9, 10.3, 10.6], "RPBE": [9.4, 9.9, 10.2], "range": [0.9, 0.7, 0.7], "range_without_RPBE": [0.4, 0.3, 0.3]}}, "backward": {"rev-vdW-DF2_zero_point_change_to_the_top_eV": -0.01, "rev-vdW-DF2_prefactor_over_the_top_at_300_°C_per_s": "7.4e+12", "log10_rate_constant_per_s": {"rev-vdW-DF2": [-5.6, -2.4, -0.1], "r²SCAN+rVV10": [-7.3, -3.8, -1.3], "optB88-vdW": [-5.2, -2.0, 0.2], "RPBE": [-3.5, -0.7, 1.4], "range": [3.8, 3.1, 2.7], "range_without_RPBE": [2.1, 1.8, 1.5]}}, "from_the_gas": {"about": "Of an ideal gas that is trapped at every collision, and then either leaves or takes this step, on 15 sites a nm².", "collisions_per_site_and_s_at_10_Pa": [8000.0, 7300.0, 6700.0], "log10_chance_per_collision": {"rev-vdW-DF2": [-1.5, -1.8, -2.1], "r²SCAN+rVV10": [-1.8, -2.1, -2.2], "optB88-vdW": [-1.5, -1.8, -2.0], "RPBE": [-9.5, -8.5, -7.7], "range": [8.0, 6.7, 5.7], "range_without_RPBE": [0.3, 0.3, 0.2]}}}, "in_rev-vdW-DF2": {"apart": {"SiH2Cl2*": "Si to 1 Zr; H to 1 Zr", "Cl*": "Cl to 1 Si and 1 Zr", "SiH2Cl*": "Si to 1 Si and 1 Zr; H to 1 Zr"}, "along_the_path": {"before": {"eV_against_the_top_on_the_structures_mesh": -0.2, "parting_Si2–Cl5_Å": 2.05, "bonded": "Si to 1 Zr; H to 1 Zr"}, "top": {"eV_against_the_top_on_the_structures_mesh": 0.0, "parting_Si2–Cl5_Å": 2.07, "bonded": "Si to 1 Zr; H to 1 Zr"}, "after": {"eV_against_the_top_on_the_structures_mesh": -0.24, "parting_Si2–Cl5_Å": 2.13, "bonded": "Si to 1 Si and 2 Zr; H to 1 Zr (×2)"}}, "at_the_top": {"bonds_to_the_slab_Å": {"Si2–Zr(s)": [3.32], "H4–Zr(s)": [2.21]}, "own_bonds_Å": {"Cl1–Si2": 2.06, "Si2–H3": 1.51, "Si2–H4": 1.52, "Si2–Cl5": 2.07}, "bader_charge_e": -0.17, "bader_charges_e": {"Cl1": -0.73, "Si2": 2.64, "H3": -0.66, "H4": -0.68, "Cl5": -0.73}, "work_function_eV": {"clean": 4.95, "with_it": 4.98}, "d_band_centre_of_the_bonded_atoms_when_clean_eV": 1.3, "largest_move_of_a_slab_atom_Å": 0.12, "wavenumbers_cm-1": "51i 24 34 41 108 168 188 459 532 565 623 829 915 1910 1947", "structure_Å": "Cl1 0.00 0.00 3.21; Si2 1.20 -1.01 1.89; H3 2.16 -0.08 1.19; H4 0.34 -2.04 1.17; Cl5 2.48 -2.22 2.99; Zr(s) -0.02 -2.08 -1.01"}}, "notes": ["SiH2Cl2* is taken as it lands from the gas, with no full bond from its Si to the slab. A form with one may be much lower, and may be the one in which it lands on another face.", "In RPBE the reactant lies above the free molecule at this structure, so that method's rates here mean little."], "run_times": ["a search for a fragment's poses with the learned potential PET-MAD (59 atoms): 397 s on 16 vCPUs (Intel Xeon).", "a search for a step's saddles with the learned potential PET-MAD, 2 runs (59 atoms): 341 to 583 s each on 16 vCPUs (AMD EPYC).", "rev-vdW-DF2 search for a saddle and its ends in our DFT code, with the learned potential PET-MAD choosing the steps, 3 runs (59 atoms): 281 to 800 s each on 16 vCPUs (AMD EPYC, Intel Xeon).", "rev-vdW-DF2 relaxation of a slab in our DFT code (54 atoms): 18 s on 16 vCPUs (AMD EPYC).", "rev-vdW-DF2 single point on a slab in our DFT code, with a search for lower electronic states, 3 runs (54 to 59 atoms): 10 to 330 s each on 16 vCPUs (AMD EPYC, Intel Xeon).", "r²SCAN+rVV10 single point on a slab in our DFT code, with a search for lower electronic states, 2 runs (54 to 59 atoms): 105 to 227 s each on 16 vCPUs (Intel Xeon).", "optB88-vdW single point on a slab in our DFT code, with a search for lower electronic states, 2 runs (54 to 59 atoms): 35 to 75 s each on 16 vCPUs (AMD EPYC, Intel Xeon).", "RPBE single point on a slab in our DFT code, with a search for lower electronic states, 2 runs (54 to 59 atoms): 42 to 45 s each on 16 vCPUs (Intel Xeon).", "searches for saddles and their ends with a learned potential, and not DFT (59 atoms): 16 s on one shared H100.", "rev-vdW-DF2 force constants of an adsorbate by finite differences in our DFT code (59 atoms): 471 s on 16 vCPUs (AMD EPYC)."]}